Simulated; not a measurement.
{"formula": "Cs2PdH6", "space_group": "Fm-3m", "property": "effective masses", "method": {"name": "r²SCAN without spin–orbit coupling or phonons, as the bare bands' conductivity masses, averaged over each edge's carriers at 300 K", "program": "The DFT code and BoltzTraP2 26.3.1", "known_error": "We have no test on bands as narrow as its holes', whose masses depend strongly on the functional, and whose real carriers often hop as small polarons, while in our tests the electrons' masses of 12 semiconductors were 8% off HSE06's."}, "notes": ["The distance to the next band is the least at one k-point, among the states within 0.1 eV of the edge.", "Spin–orbit coupling splits a degenerate valence top, and in our tests on nine cubic crystals made the holes' density-of-states mass 1.8 times lighter.", "The remaining notes are on the crystal's structure and ground state.", "The gap in r²SCAN is typically 20 to 30% too narrow, by our tests."], "structure": {"cell": {"a": 8.999}, "sites": [["Cs", "8c", 0.25, 0.25, 0.25], ["Pd", "4a", 0, 0, 0], ["H", "24e", 0.1811, 0, 0]], "relaxed_in": "r²SCAN", "starting_structure": "a calculated one, made by putting other elements into a structure from the Materials Project or the Crystallography Open Database and relaxing it with the learned potential PET-OMat"}, "values": {"electron_mass_mₑ": 0.99, "electron_density_of_states_mass_mₑ": 2.2, "effective_density_of_conduction_states_at_300_K_per_cm3": 7.9e+19, "conduction_bottom_at": "X", "distance_to_the_next_conduction_band_eV": 1.53, "hole_mass_mₑ": 3.1, "hole_density_of_states_mass_mₑ": 12, "effective_density_of_valence_states_at_300_K_per_cm3": 1.1e+21, "valence_top_at": "X", "distance_to_the_next_valence_band_eV": 0.0}, "ground_state": {"method": "r²SCAN", "program": "dft", "energy_above_hull_meV_per_atom": 0, "magnetic_order": "none"}, "notes_on_the_results": {"notes": ["Two bands meet at the valence top, to within 5 meV."]}, "run_times": {"this_property": ["r²SCAN single point with band energies, 3 runs (9 atoms, 4×4×4 k-mesh): from 6 s (bands at 20 k-points) to 12 s (bands at 105 k-points) on 4 vCPUs (Intel Xeon), summing to 26 s.", "r²SCAN single point with band energies, 2 runs (9 atoms, 4×4×4 k-mesh, bands at 320 k-points): 8 to 10 s each on 16 vCPUs (Intel Xeon).", "BoltzTraP2, band interpolation and Boltzmann transport (9 atoms, 4 bands, 194 irreducible k-points): 5 s on 4 vCPUs (AMD EPYC).", "Together these used 6.9 vCPU-minutes."]}}